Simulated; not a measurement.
{"formula": "NaAuUTe3", "space_group": "Cmcm", "property": "effective masses", "method": {"name": "r²SCAN+rVV10 without spin–orbit coupling or phonons, as the bare bands' conductivity masses, averaged over each edge's carriers at 300 K", "program": "The DFT code and BoltzTraP2 26.3.1", "known_error": "We have no test on magnets or on f bands, whose masses depend strongly on the functional."}, "notes": ["A carrier's mass is the harmonic mean over directions.", "The distance to the next band is the least at one k-point, among the states within 0.1 eV of the edge.", "The moments are held in their order, which a real crystal may have lost at 300 K. Another order, even of nearly the same energy, can halve or double a heavy mass.", "Values are capped at 50 mₑ. A heavier mass is only rough, and the interpolation's noise can make it far too light.", "In reality an actinide's 5f bands are much changed by spin–orbit coupling and by correlation, which are left out, so the figures for any edge that is made of them are only a rough guide.", "The remaining notes are on the crystal's structure and ground state.", "A partly filled 5f shell has several states in r²SCAN, and a calculation can end in one that is up to 0.1 eV per atom above the lowest, with another gap and another ranking of the magnetic orders.", "The ground state's moments on uranium are the spins alone, without the orbital moments that spin–orbit coupling brings. The real moments on uranium, and their order, may be quite different, or they may vanish.", "Without spin–orbit coupling, a narrow gap in r²SCAN+rVV10 of a compound of Sb, Te, Hg or Tl can be too wide as well as too narrow.", "r²SCAN+rVV10 can choose the wrong magnetic order, or give one to a crystal that really has none."], "caution": "Some of these results are doubtful; see the notes after them.", "values": {"electron_mass_mₑ": 2.0, "electron_masses_by_direction_mₑ": {"along c": 1.4, "along a": 1.7, "along b": 5.1}, "electron_density_of_states_mass_mₑ": 2.2, "effective_density_of_conduction_states_at_300_K_per_cm3": 8e+19, "distance_to_the_next_conduction_band_of_its_spin_eV": 0.12, "hole_mass_mₑ": 2.4, "hole_masses_by_direction_mₑ": {"along c": 1.5, "along a": 1.8, "along b": "over 50"}, "hole_density_of_states_mass_mₑ": 5.4, "effective_density_of_valence_states_at_300_K_per_cm3": 3.1e+20, "distance_to_the_next_valence_band_of_its_spin_eV": 0.0}, "structure": {"cell": {"a": 4.283, "b": 14.79, "c": 11.272}, "sites": [["Na", "4c", 0, 0.2275, 0.25], ["Au", "4c", 0, 0.5296, 0.25], ["U", "4a", 0, 0, 0], ["Te", "4c", 0, 0.91, 0.25], ["Te", "8f", 0, 0.3565, 0.5593]], "relaxed_in": "r²SCAN+rVV10", "starting_structure": "a calculated one from the Open Quantum Materials Database"}, "ground_state": {"method": "r²SCAN+rVV10", "program": "dft", "energy_above_hull_meV_per_atom": 8, "magnetic_order": "antiferromagnetic"}, "notes_on_the_results": {"notes": ["Holes: 1.51 mₑ along c, 1.80 along a and 60 along b, with a harmonic mean of 2.43. Their density-of-states mass, with all bands and valleys, is 5.39 mₑ. At the edge's own wavevector, the next band of its spin lies 0.04 eV lower. Among the states within 0.1 eV of the edge, that vertical distance falls to zero.", "The gap of these bands, 0.50 eV, is well under HSE06's, 1.06, so their edges may be other states than the real ones, or have other shapes.", "The magnetic cell is twice as large as the crystal's primitive cell. That folds the bands, so the next band can be the same one, brought from another wavevector.", "The remaining notes are on the crystal's structure and ground state.", "The ground state's band edges weren't searched for again with spin–orbit coupling, so its gap with that may be too wide."]}, "run_times": {"this_property": ["r²SCAN+rVV10 single point with band energies, 7 runs (24 atoms, 144 k-points, spin-polarised): from 3.0 min (bands at 320 k-points) to 10 min (bands at 257 k-points) on 16 vCPUs, summing to 42 min.", "BoltzTraP2, band interpolation and Boltzmann transport (24 atoms, 26 bands, 492 irreducible k-points): 20 s on 4 vCPUs (AMD EPYC).", "Together these used 11 vCPU-hours."]}}